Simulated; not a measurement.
{"formula": "CsErCdTe3", "space_group": "Cmcm", "property": "electric field gradients and quadrupole couplings", "method": {"name": "r²SCAN+rVV10", "program": "our DFT code", "known_error": "In our tests on 74 crystals, 83 quadrupole couplings of various elements lay typically 10% from the measured ones, and within 25% four times in five, though small ones can be far off."}, "notes": ["The gradients are for atoms at rest. Vzz is the tensor's principal value of largest size. A coupling is the size of eQVzz/h, for the isotope's tabulated quadrupole moment Q (Stone, IAEA, INDC(NDS)-0833, 2021). A site's number counts its element's sites in the structure's order.", "Spin–orbit coupling is left out, which can move the gradients at and beside Te. In our tests it moved some heavy elements' by next to nothing, and Bi's in Bi₂Se₃ by over half.", "Any hyperfine field from the 4f moments of Er is left out.", "The remaining notes are on the crystal's structure and ground state.", "Er is calculated as trivalent, with its 4f electrons held in the core, so their moment and levels are left out. Its PAW file is pslibrary's, regenerated with an added f projector that was set by agreement with VASP.", "The gap in r²SCAN+rVV10 is typically 20 to 30% too narrow, by our tests.", "With spin–orbit coupling a gap in r²SCAN+rVV10 is usually too narrow, so it needn't be nearer the real one than the gap without.", "The ground state's values with spin–orbit coupling are our DFT code's without it, plus the changes that VASP finds in r²SCAN, since our DFT code can't add it with our PAW files that hold 4f electrons in the core."], "caution": "Some of these results are doubtful; see the notes after them.", "values": {"sites": {"Cs": {"Vzz_1e21_V_per_m2": 3.51, "asymmetry": 0.21, "Vzz_axis": "along a", "isotope": "133Cs", "quadrupole_coupling_size_MHz": 0.291, "highest_NQR_line_MHz": 0.062}, "Er": {"Vzz_1e21_V_per_m2": null}, "Cd": {"Vzz_1e21_V_per_m2": -5.0, "asymmetry": 0.44}, "Te1": {"Vzz_1e21_V_per_m2": -10.2, "asymmetry": 0.94}, "Te2": {"Vzz_1e21_V_per_m2": 22.8, "asymmetry": 0.17}}}, "structure": {"cell": {"a": 4.465, "b": 16.732, "c": 11.707}, "sites": [["Cs", "4c", 0, 0.2511, 0.25], ["Er", "4a", 0, 0, 0], ["Cd", "4c", 0, 0.5416, 0.25], ["Te", "4c", 0, 0.9362, 0.25], ["Te", "8f", 0, 0.3762, 0.5435]], "relaxed_in": "r²SCAN+rVV10", "starting_structure": "a measured one from the Crystallography Open Database"}, "ground_state": {"method": "r²SCAN+rVV10", "program": "our DFT code", "energy_above_hull_meV_per_atom": 0, "magnetic_order_without_4f_moments": "none"}, "notes_on_the_results": {"notes": ["In 10²¹ V/m², Vzz comes out as +7.93 (asymmetry 0.11) at Er. That isn't given as a value, since the 4f electrons are frozen as a round shell, which leaves out their own gradient.", "Where the asymmetry is near 1, Vzz's sign and axis say little.", "The remaining notes are on the crystal's structure and ground state.", "The ground state's band edges weren't searched for again with spin–orbit coupling, so its gap with that may be too wide."]}, "run_times": {"this_property": ["Our DFT code, r²SCAN+rVV10 single point with electric field gradients (12 atoms, 120 k-points): 46 s on 4 vCPUs (AMD EPYC)."]}}